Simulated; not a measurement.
{"material": "amorphous In₂O₃", "defect": "Si in place of In", "method": "These results are calculated by density functional theory, in the hybrid HSE06 unless a key names another functional. The film is modelled by 6 periodic cells, with no surface, which were chosen from 8 for a low energy and a wide gap. First the learned potential PET-MAD-S 1.6 quenched them from the melt at about 60 K/ps, with springs to keep hot anions from pairing. r²SCAN then aged each by keeping whichever of over 100 local disturbances lowered it, and r²SCAN+rVV10 relaxed it to zero stress. Plain r²SCAN then relaxed its atoms once more. Each site is a random In atom of a cell. The film only relaxes about the defect, and isn't melted or annealed with it, so an impurity that was there during growth may be bonded otherwise. Our plane-wave PAW DFT code relaxed each charge at fixed volume and spin, first in r²SCAN (500 eV) from distorted starts and from the neighbouring charges' structures, and then in HSE06 (450 eV) from the best of those, at the k-point (¼, ¼, ¼), with Γ too for the band edges. Spin–orbit coupling and zero-point motion are left out. Charged cells have Kumagai and Oba's correction, and vertical levels that of Gake et al., both in our own code, with the film's dielectric constants from perturbation theory in r²SCAN, at Γ in one to three of its cells.", "known_error": "In our tests, mostly on vacancies, H and main-group guests in oxides and nitrides, a site's thermodynamic level in HSE06 moved by 0.05 eV in VASP at the same structures (root mean square), by 0.2 in a cell four times as large, and by 0.2 with 60% more starts, which moved a mean of six sites by 0.1. Most hardly moved, and a few by 1 eV or more. Those starts moved HSE06's vertical levels by 0.4 eV, and formation energies in both HSE06 and r²SCAN by 0.2, apart from two sites in Si₃N₄. Where we compared them, HSE06's gaps of such cells lay from about 1.5 eV under measured ones (SiO₂ and AlN) to about 1 over (Nb₂O₅), so whether a level near an edge is in a real film's gap isn't settled.", "check_against_measurements": "In HSE06, eleven vertical levels in amorphous oxides were 0.9 eV from measured absorption, photoemission and detrapping energies (root mean square), which misses our bar of 0.6, though an absorption also has the attraction that these leave out. The error in a change was 1.2 eV, against 2.1 for predicting none. HSE06's thermodynamic levels in two silicate glasses failed against redox potentials in melts: under 80% of pairs were in order, and changes were worse than predicting none. A melt compensates each charge and these cells don't, and the errors follow the defect's charge, by about 1 eV for each unit.", "definitions": "A level is the Fermi level at which two relaxed charges are equal in energy, whatever barrier lies between them. A vertical level keeps the atoms of its first charge, and has no attraction between electron and hole. Each method's edges are its own highest filled and lowest empty levels of the same cell with nothing added. They can be tail states, and they and the film's own traps can lie on the miscoordinated atoms that a fast quench leaves. U is the level at which a charge gains an electron less that at which it loses one. It is given only at sites where every carrier is on or beside the defect, and the spin on the Si changes in both steps with no bond between anions made or broken, so its mean needn't be the difference of the mean levels. A carrier counts as spread if under about half of it lies in a sphere of 15 atoms' volume. So small a cell can't hold a shallow, hydrogen-like state. A state with no unpaired electron is spin-restricted. Each method has its own state of each charge, which is the lowest that it found, except that one with a spread carrier has to be 0.7 eV lower to count, and one with a carrier trapped elsewhere 0.5 eV. Charges that weren't tried can be lower, as the film itself can trap further carriers. A bond is any contact within 0.45 Å of the covalent radii's sum that no third atom bridges at over 80°. Formation energies have the Fermi level at the method's own valence edge, and exchange atoms with Si and tetragonal In. They leave out what the glass itself gained, where undoing the defect shows a gain. If the Si held all the change, its formal valence would be the charge plus 3. An atom's spin or share is that in its Voronoi cell.", "charges_tried": ["+1", "0", "−1"], "site": "5 of 6", "place_angstrom": [5.88, 1.47, 0.74], "bonds_of_the_In_that_was_there_in_r2scan": "O at 2.05, O at 2.14, O at 2.15, O at 2.17, O at 2.23, O at 2.53 Å", "the_host_cells_atoms_by_number_of_bonds_in_r2scan": {"In": {"4": 1, "5": 16, "6": 25}, "O": {"3": 18, "4": 45}}, "structure_before_relaxing_made_from_the_r2scan_host": {"lattice_angstrom": [[11.082, 0.088, -0.515], [0.084, 11.219, 0.023], [-0.516, 0.017, 11.372]], "positions_angstrom": {"In1": [3.21, 7.1, 1.6], "In2": [7.76, 7.06, 2.15], "In3": [7.23, 2.77, 7.62], "In4": [1.59, 1.68, 11.07], "In5": [4.67, 5.06, 7.81], "In6": [4.17, 2.0, 8.85], "In7": [0.44, 5.51, 0.31], "In8": [4.69, 6.57, 4.82], "In9": [-0.03, 9.4, 11.03], "In10": [6.62, 4.74, 10.38], "In11": [10.27, 2.87, 4.94], "In12": [2.03, 4.19, 6.14], "In13": [7.79, 0.8, 4.27], "In14": [5.88, 9.59, 2.87], "In15": [7.46, 8.31, 5.59], "In16": [10.37, 0.81, 7.76], "In17": [8.93, 3.39, 1.87], "In18": [9.41, 5.43, 7.63], "In19": [0.04, 0.72, 2.55], "In20": [10.26, 8.63, 7.57], "In21": [7.61, 4.67, 4.9], "In22": [3.17, 10.27, 1.17], "In23": [5.38, -0.2, 6.3], "In24": [1.41, 6.4, 8.99], "In25": [2.42, 9.97, 8.76], "In26": [5.77, 4.24, 2.2], "In27": [1.27, 4.18, 2.99], "In28": [9.35, 2.78, 10.25], "In29": [10.54, 6.9, 4.77], "In30": [8.58, 10.85, 1.21], "In31": [5.67, 8.15, 8.27], "In32": [0.11, 8.11, 2.44], "In33": [7.49, 10.87, 8.99], "In34": [2.67, 9.39, 4.57], "In35": [10.71, 10.42, 4.84], "In36": [3.27, 1.39, 3.31], "In37": [5.89, 9.52, -0.27], "In38": [2.15, 0.8, 6.39], "In39": [2.9, 4.56, 11.06], "In40": [8.24, 7.45, 10.25], "In41": [4.92, 3.01, 5.35], "O42": [6.7, 10.21, 4.72], "O43": [1.82, 8.74, 1.4], "O44": [0.97, 8.45, 9.26], "O45": [10.6, 10.17, 0.95], "O46": [9.93, 4.34, 0.31], "O47": [9.5, 8.92, 5.66], "O48": [8.37, 2.82, 3.85], "O49": [9.68, 10.19, 8.94], "O50": [6.86, 9.66, 7.29], "O51": [3.96, 1.11, 5.29], "O52": [8.23, 4.2, 9.09], "O53": [4.55, 5.49, 1.16], "O54": [7.71, 6.32, 0.2], "O55": [0.66, 10.52, 7.33], "O56": [10.6, 7.63, -0.2], "O57": [1.55, 10.74, 10.7], "O58": [6.84, 0.37, 2.34], "O59": [4.86, 2.38, 2.39], "O60": [2.57, 0.8, 8.45], "O61": [7.72, 5.04, 2.74], "O62": [6.73, 0.17, 10.93], "O63": [2.75, 3.33, 4.2], "O64": [5.63, 3.45, 9.09], "O65": [1.21, 6.13, 2.27], "O66": [6.93, 8.95, 9.85], "O67": [3.42, 7.65, 3.67], "O68": [1.97, 0.9, 1.71], "O69": [6.42, 7.64, 3.71], "O70": [8.74, 7.32, 8.28], "O71": [9.57, 11.17, 3.2], "O72": [7.42, 9.04, 1.39], "O73": [0.33, 4.84, 4.98], "O74": [9.01, 3.77, 6.41], "O75": [10.92, 2.77, 2.84], "O76": [11.05, 2.01, 9.34], "O77": [1.33, 0.1, 4.44], "O78": [5.76, 7.34, 6.39], "O79": [4.69, 11.21, 0.14], "O80": [4.67, 8.66, 1.22], "O81": [0.08, 6.66, 7.31], "O82": [2.88, 4.98, 8.99], "O83": [5.43, 4.7, 4.19], "O84": [6.99, 3.3, 0.66], "O85": [9.53, 1.6, 0.71], "O86": [5.79, 12.0, 8.19], "O87": [5.74, 6.25, 9.14], "O88": [3.49, 2.55, 10.79], "O89": [9.59, 0.9, 5.74], "O90": [1.75, 3.68, 0.8], "O91": [9.65, 7.33, 2.91], "O92": [4.15, 9.03, 9.37], "O93": [0.89, 2.47, 6.62], "O94": [6.27, 4.3, 6.54], "O95": [0.7, 8.58, 4.52], "O96": [3.92, 10.51, 3.19], "O97": [3.43, 9.99, 6.46], "O98": [1.84, 6.4, 11.13], "O99": [6.57, 1.68, 5.75], "O100": [8.49, 1.46, 8.64], "O101": [3.35, 5.79, 6.27], "O102": [3.7, 3.16, 7.07], "O103": [-0.19, 5.17, 9.62], "O104": [8.58, 6.38, 5.56], "Si105": [5.88, 1.47, 0.74]}}, "gap_in_hse06_ev": 2.21, "gap_in_r2scan_ev": 1.24, "levels": [{"charges": "+1/0", "above_valence_edge_in_hse06_ev": null, "below_conduction_edge_in_hse06_ev": null, "notes_on_hse06": ["Here there is no value, as a carrier is spread over the cell at charge 0."]}, {"charges": "0/−1", "above_valence_edge_in_hse06_ev": null, "below_conduction_edge_in_hse06_ev": null, "notes_on_hse06": ["Here there is no value, as a carrier is spread over the cell at charge 0 and −1."]}], "states_in_hse06": [{"charge": "+1", "unpaired_electrons": 0, "lowest_of_the_charges_tried_at_fermi_levels": "throughout the gap", "formation_energy_in_r2scan_ev": -4.67, "correction_included_in_hse06_ev": -0.04, "bonds_of_the_added_Si": "O at 1.64, O at 1.64, O at 1.66, O at 1.67 Å", "unpaired_electrons_tried_in_either_method": [0], "starts": {"HSE06": 1, "r²SCAN": 6}, "largest_force_ev_per_angstrom": 0.02, "relaxed_positions_of_atoms_that_moved_over_0.15_angstrom": {"In10": [6.63, 4.9, 10.22], "In14": [5.81, 9.44, 2.92], "In36": [3.13, 1.33, 3.44], "In37": [6.01, 9.69, -0.24], "O57": [1.69, 10.78, 10.76], "O59": [4.84, 2.21, 2.51], "O61": [7.66, 4.96, 2.61], "O62": [6.85, 0.06, 10.9], "O79": [5.01, 11.56, 0.63], "O80": [4.68, 8.78, 1.13], "O84": [6.7, 2.75, 0.91], "O88": [3.28, 2.61, 10.7], "O92": [4.26, 9.27, 9.41], "Si105": [5.85, 1.41, 1.45]}}, {"charge": "0", "unpaired_electrons": 1, "carriers": "some spread over the cell", "bonds_of_the_added_Si": "O at 1.64, O at 1.64, O at 1.66, O at 1.67 Å", "atoms_with_most_spin": [{"atom": "In10", "spin": 0.02, "from_the_added_atom_angstrom": 4.5, "bonds": "O at 2.03, O at 2.03, O at 2.09, O at 2.10 Å"}], "unpaired_electrons_tried_in_either_method": [1], "starts": {"HSE06": 2, "r²SCAN": 11}, "largest_force_ev_per_angstrom": 0.011, "relaxed_positions_of_atoms_that_moved_over_0.15_angstrom": {"In10": [6.62, 4.89, 10.23], "In14": [5.8, 9.44, 2.92], "In36": [3.13, 1.33, 3.44], "In37": [6.01, 9.69, -0.24], "O57": [1.7, 10.78, 10.75], "O59": [4.84, 2.21, 2.51], "O61": [7.66, 4.96, 2.61], "O62": [6.85, 0.06, 10.9], "O67": [3.56, 7.68, 3.61], "O79": [5.01, 11.57, 0.63], "O80": [4.68, 8.78, 1.12], "O84": [6.69, 2.75, 0.9], "O88": [3.28, 2.61, 10.7], "O92": [4.26, 9.27, 9.42], "Si105": [5.85, 1.41, 1.45]}}, {"charge": "−1", "unpaired_electrons": 0, "carriers": "some spread over the cell", "bonds_of_the_added_Si": "O at 1.64, O at 1.64, O at 1.66, O at 1.67 Å", "other_minima": [{"uncorrected_energy_over_this_in_hse06_ev": 0.7, "unpaired_electrons": 2}], "unpaired_electrons_tried_in_either_method": [0, 2], "starts": {"HSE06": 2, "r²SCAN": 20}, "largest_force_ev_per_angstrom": 0.021, "relaxed_positions_of_atoms_that_moved_over_0.15_angstrom": {"In10": [6.62, 4.88, 10.25], "In14": [5.8, 9.43, 2.93], "In36": [3.13, 1.33, 3.43], "In37": [6.02, 9.7, -0.24], "O57": [1.7, 10.79, 10.74], "O58": [6.87, 0.52, 2.35], "O59": [4.84, 2.22, 2.5], "O61": [7.67, 4.96, 2.61], "O62": [6.86, 0.06, 10.9], "O67": [3.57, 7.69, 3.61], "O79": [5.02, 11.57, 0.62], "O80": [4.68, 8.78, 1.12], "O84": [6.69, 2.75, 0.89], "O88": [3.29, 2.6, 10.7], "O92": [4.26, 9.26, 9.43], "Si105": [5.85, 1.42, 1.44]}}]}